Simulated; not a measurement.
{"formula": "Zr4O", "space_group": "R-3", "property": "surface energy and work function", "of": {"face": "(0 1 -1 2)", "terminations": ["half a plane of Zr, with 2 Zr at 0.73 Å and 2 O at 1.15 Å beneath it as cut", "half a plane of Zr, with 2 Zr at 0.76 Å and O at 1.18 Å beneath it as cut"]}, "method": {"name": "r²SCAN on a slab", "program": "dft", "known_error": "In our r²SCAN tests, work functions were 0.2 eV too low on average and up to 0.7 (37 faces of 16 crystals), and five elements' mean surface energies within 21% of measurement; compounds' are untested."}, "notes": ["The surface stress is rough: in our test on one face of a metal, it went from 0.8 to 1.9 N/m with the mesh and the thickness.", "The cut leaves half of one plane on each side, and a face that ends in a whole plane can have very different values.", "The cut breaks 42.3 Zr–Zr (3.17 to 3.35 Å) and 6.5 Zr–O (2.27 to 2.28 Å) bonds per nm², for the two new faces together.", "The slab's two sides differ, so its energy and stress are their means, and any pair of numbers is in the order of the terminations.", "The slab is bare and stoichiometric. A learned potential (PET-OMat) chose its cut and starting positions, from which r²SCAN relaxed it, with its middle held. A reconstruction may have been missed, and no other thickness was tried."], "values": {"mean_surface_energy_J_per_m2": 2.01, "work_function_eV": [3.09, 3.12], "mean_tensile_surface_stress_averaged_over_directions_N_per_m": 1.5, "outer_atoms_move_out_from_slab_middle_A": [{"Zr": -0.22}, {"Zr": -0.28}]}, "structure": {"cell": {"a": 5.653, "c": 31.114}, "sites": [["Zr", "18f", 0.0011, 0.3302, 0.2076], ["Zr", "18f", 0.0016, 0.3427, 0.3747], ["O", "3a", 0, 0, 0], ["O", "6c", 0, 0, 0.25]], "relaxed_in": "r²SCAN", "starting_structure": "a calculated one from the Materials Project", "slab": {"atoms": 45, "thickness_A": 14.0, "surface_cell": {"a": 5.65, "b": 10.87, "gamma": 90.0}}}, "ground_state": {"method": "r²SCAN", "program": "dft", "energy_above_hull_meV_per_atom": 0, "magnetic_order": "none"}, "notes_on_the_results": {"notes": ["Another cut of this face gives 1.98 J/m², as the mean of its two sides."]}, "run_times": {"this_property": ["The learned potential PET-OMat, first guess at the structure, which DFT may not use (15 atoms): 10 s on 4 vCPUs (Intel Xeon).", "The learned potential PET-OMat, screening and relaxations of candidate slabs, 4 runs (at most 112 atoms): from 31 s (1 face) to 5.5 min (16 faces) on 16 vCPUs, summing to 9.1 min.", "r²SCAN relaxation in a fixed cell (15 atoms, 49 k-points, cell with vacuum, 5 steps): 51 s on 4 vCPUs (Intel Xeon 6975P-C).", "r²SCAN relaxation in a fixed cell, 6 runs (cell with vacuum): from 7 s (15 atoms, 49 k-points, 4 steps) to 6.2 min (90 atoms, 16 k-points, 7 steps) on 16 vCPUs (Intel Xeon), summing to 17 min.", "r²SCAN single point (15 atoms, 100 k-points, cell with vacuum): 36 s on 4 vCPUs (Intel Xeon 6975P-C).", "r²SCAN single point, 7 runs: from 11 s (15 atoms, 100 k-points, cell with vacuum) to 2.6 min (45 atoms, 50 k-points, cell with vacuum) on 16 vCPUs, summing to 12 min.", "r²SCAN single point, 3 runs (15 atoms, 700 k-points): 1.8 to 2.9 min each on 4 vCPUs, summing to 6.5 min.", "r²SCAN single point (30 atoms, 420 k-points): 80 s on 16 vCPUs (AMD EPYC).", "Together these used 11 vCPU-hours.", "These runs were for 7 cuts of its faces together."]}}